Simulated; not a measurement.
{"material": "amorphous Ge₂₁Se₄₀Te₃₉", "family": "selector and phase-change alloys", "design": {"base": "Se", "second": "Te", "second_percent": 39, "third": "Ge", "third_percent": 21, "fourth": null, "fourth_percent": 0}, "nominal_atomic_percent": {"Ge": 21.0, "Se": 40.0, "Te": 39.0}, "method": "One cell of this glass, which learned potentials quenched from the melt and DFT then relaxed. One cell's values scatter about the glass's. The melts were cooled under a load, which was chosen to bring six trial glasses near their measured densities. So fast a quench leaves more disorder than a real glass has, and the composition may really crystallise or unmix. VASP then calculated the cells in r²SCAN+rVV10 at one k-point, without spin. A cell counts as relaxed if no force is over 0.15 eV/Å. A learned potential proposes how the ions follow a strain or a field, and directions in which it slides are pinned. That can leave one cell's modulus a fifth too high. The moduli are Voigt's averages, an upper bound. Neighbours are counted within 0.4 Å of the sum of their covalent radii but not across four-membered rings, and their means are over the atoms. The mean bond length averages each kind of bond's median. The formation energy is from the elements' crystals and molecules, whose runs had their own cutoff and k-meshes, with no correction. The electrons' responses are plain r²SCAN's. The spectrum is of independent electrons on a finer mesh, with the empty bands raised by HSE06's shift. Tauc's line is fitted where α is 100,000 to 400,000 per cm. The index is at 1550 nm, from that spectrum alone. The index leaves out the defects' absorption, below the Tauc gap or under 0.25 eV in r²SCAN. A nearly gapless cell's index can be a fifth from the others'.", "check_against_measurements": {"summary": "Against measurements on chalcogenide films and glasses, this method's mean error, and its root-mean-square error in a change, were: density 3% low and 4% (32 cases, and 1 with no value); Young's modulus 14% low and 20% (32 cases); index 7% high and 11% (18 cases); dielectric constant κ 4% high and 24% (8 cases, and 2 with no value); Tauc gap 22% low and 29% (27 cases). Over amorphous materials of all sorts, they were 1% high and 2% for 50 bond lengths, and 1% high and 13% for 53 coordination numbers. Between like materials the Tauc gap did no better than predicting no change. There were too few cases to judge dielectric constant κ. No formation energy or thermal conductivity was compared.", "properties": {"density": {"bar": "met", "least_change_taken_as_resolved": "10%"}, "Young's modulus": {"bar": "missed, with an error in a change of 20%, against a bar of 13% and 44% for predicting no change", "least_change_taken_as_resolved": "22%"}, "refractive index": {"bar": "missed, with an error in a change of 11%, against a bar of 3.5% and 22% for predicting no change", "least_change_taken_as_resolved": "13%"}, "mean bond length": {"bar": "missed, with an error in a change of 2.7% among films, against a bar of 2% and 22% for predicting no change", "least_change_taken_as_resolved": "4%"}, "mean coordination number": {"bar": "missed, with an error in a change of 13% (15% among films), against a bar of 10% and 69% for predicting no change", "least_change_taken_as_resolved": "17%"}}, "failed": {"Tauc gap, between like materials": "an error in a change of 29%, against a bar of 9% and 24% for predicting no change"}}, "atoms_in_the_cell": {"Ge": 21, "Se": 40, "Te": 39}, "density_g_per_cm3": 4.789, "youngs_modulus_gpa": 15.285, "mean_coordination": 2.42, "mean_bond_length_angstrom": 2.523, "formation_energy_ev_per_atom": -0.061, "refractive_index": 3.231, "tauc_gap_ev": 0.967, "bulk_modulus_gpa": 11.818, "shear_modulus_gpa": 5.95, "electronic_dielectric_constant": 10.995, "hse06_gap_between_levels_at_gamma_ev": 1.047, "failures": [], "structure_from_the_learned_potential": {"cubic_cell_side_angstrom": 14.916, "positions_angstrom": {"Ge": [[8.415, 10.209, 8.871], [11.604, 5.917, 4.17], [9.746, 3.986, 5.948], [13.819, 7.885, 3.123], [14.537, 1.834, 2.585], [3.185, 0.628, 6.282], [6.122, 3.516, 10.161], [8.801, 12.313, 14.376], [4.379, 0.665, 9.163], [5.738, 11.18, 4.675], [8.088, 1.109, 13.404], [10.405, 12.608, 8.793], [13.87, 13.44, 8.342], [6.481, 7.819, 3.451], [10.28, 8.957, 13.308], [4.073, 5.743, 3.529], [2.582, 2.456, 3.237], [7.155, 13.121, 2.67], [7.663, 6.968, 0.072], [5.761, 4.315, 13.657], [3.339, 1.959, 12.28]], "Se": [[0.777, 7.409, 1.776], [12.408, 12.666, 10.063], [10.114, 10.794, 7.283], [11.348, 3.55, 4.218], [7.142, 9.306, 5.198], [9.722, 6.693, 13.831], [7.392, 4.45, 11.921], [1.231, 14.442, 5.483], [6.358, 5.579, 4.252], [1.096, 12.854, 9.113], [13.176, 12.36, 6.306], [4.59, 13.998, 7.436], [13.325, 3.421, 1.342], [13.852, 6.309, 4.877], [8.27, 8.232, 1.966], [9.189, 12.214, 1.824], [11.746, 7.186, 2.156], [5.448, 11.484, 2.305], [1.658, 0.97, 1.645], [0.599, 3.07, 4.397], [13.374, 14.869, 3.441], [9.316, 0.62, 4.405], [2.951, 2.207, 8.043], [8.24, 10.176, 13.443], [3.381, 4.22, 1.874], [7.001, 4.787, 0.705], [2.583, 5.572, 5.378], [6.564, 0.384, 1.924], [9.82, 14.807, 8.113], [13.927, 10.171, 3.721], [3.768, 3.722, 10.709], [4.391, 1.626, 4.485], [10.97, 12.92, 13.493], [6.622, 1.26, 9.783], [4.962, 2.105, 14.039], [10.232, 3.568, 8.281], [8.724, 12.06, 10.358], [1.189, 2.335, 13.129], [7.167, 13.063, 5.046], [3.413, 14.759, 11.188]], "Te": [[8.755, 7.84, 9.87], [3.26, 11.023, 5.539], [10.373, 0.259, 12.287], [11.17, 8.707, 10.871], [14.161, 14.644, 14.21], [11.804, 3.689, 12.259], [12.554, 7.052, 8.263], [13.905, 1.026, 7.87], [6.886, 13.684, 13.377], [3.915, 6.177, 13.516], [2.46, 12.995, 3.792], [0.637, 10.367, 9.414], [12.314, 13.884, 1.26], [0.829, 4.636, 11.652], [14.443, 10.081, 6.388], [8.815, 1.266, 1.08], [6.547, 4.87, 8.007], [12.629, 4.28, 8.517], [0.318, 6.861, 7.776], [11.839, 1.964, 14.516], [4.337, 6.439, 8.938], [4.098, 8.128, 2.519], [0.827, 9.871, 0.852], [13.817, 10.258, 12.084], [3.357, 10.348, 11.668], [1.434, 7.249, 10.261], [7.814, 2.269, 5.583], [5.893, 10.321, 8.115], [1.019, 12.515, 13.773], [3.704, 7.56, 6.571], [5.226, 11.889, 10.258], [11.446, 0.407, 6.242], [13.571, 5.609, 13.031], [12.232, 9.97, 14.656], [5.934, 8.006, 13.264], [3.478, 13.387, 14.709], [4.505, 10.809, 14.161], [0.86, 8.65, 13.257], [9.595, 6.574, 5.697]]}}, "structure_relaxed_by_dft": {"cubic_cell_side_angstrom": 14.962, "positions_angstrom": {"Ge": [[8.417, 10.25, 8.993], [11.838, 5.987, 4.3], [9.855, 3.995, 5.936], [14.087, 7.813, 3.056], [14.625, 1.971, 2.543], [3.038, 0.519, 6.289], [6.005, 3.44, 10.088], [8.809, 12.279, 14.505], [4.023, 0.671, 9.242], [5.646, 11.256, 4.586], [8.341, 1.034, 13.738], [10.42, 12.623, 8.816], [13.941, 13.238, 8.253], [6.579, 7.944, 3.458], [10.211, 9.059, 13.397], [4.233, 5.793, 3.655], [2.663, 2.45, 3.291], [7.041, 13.295, 2.656], [7.687, 6.974, 0.068], [5.833, 4.309, 13.6], [3.287, 2.282, 12.224]], "Se": [[0.954, 7.311, 1.672], [12.468, 12.703, 10.053], [10.117, 10.771, 7.37], [11.671, 3.611, 4.426], [7.189, 9.515, 5.151], [9.76, 6.766, 13.847], [7.373, 4.432, 11.761], [1.113, 14.405, 5.431], [6.535, 5.715, 4.294], [1.108, 12.436, 8.925], [13.062, 12.282, 6.225], [4.212, 13.896, 7.659], [13.496, 3.622, 1.309], [14.074, 6.475, 5.01], [8.367, 8.249, 1.942], [9.127, 12.404, 1.931], [11.988, 7.094, 2.18], [5.453, 11.562, 2.215], [1.694, 1.11, 1.564], [0.668, 3.102, 4.41], [13.47, 0.097, 3.431], [9.474, 0.678, 4.018], [2.756, 2.219, 7.946], [8.127, 10.228, 13.442], [3.581, 4.211, 2.017], [7.168, 4.712, 0.567], [2.925, 5.554, 5.667], [6.439, 0.542, 1.921], [9.868, 14.808, 8.065], [14.256, 10.138, 3.566], [3.729, 3.936, 10.581], [4.383, 1.445, 4.559], [11.109, 12.498, 13.775], [6.293, 1.108, 9.913], [5.026, 2.069, 13.842], [10.112, 3.645, 8.328], [8.743, 12.157, 10.414], [1.474, 3.262, 13.466], [6.907, 13.241, 5.032], [2.788, 0.174, 11.249]], "Te": [[8.754, 7.952, 10.153], [3.18, 10.937, 5.391], [10.426, 0.509, 12.321], [11.267, 8.859, 11.029], [14.124, 14.755, 14.338], [11.893, 3.348, 12.147], [12.699, 6.924, 8.489], [13.973, 0.852, 7.931], [6.975, 13.751, 13.476], [3.939, 6.101, 13.731], [2.333, 12.976, 3.721], [0.334, 10.05, 9.333], [12.352, 13.961, 1.34], [0.293, 4.522, 11.485], [14.104, 9.898, 6.198], [8.774, 1.451, 1.424], [6.394, 4.362, 7.704], [12.553, 4.135, 8.631], [0.438, 6.585, 8.1], [11.904, 2.119, 14.677], [6.112, 7.021, 8.288], [4.189, 8.128, 2.518], [0.876, 9.845, 0.844], [14.05, 10.26, 11.879], [3.33, 10.387, 11.678], [1.637, 6.943, 10.592], [7.981, 2.271, 5.255], [5.913, 10.485, 8.15], [0.872, 12.542, 13.924], [3.698, 7.629, 6.867], [5.287, 11.934, 10.415], [11.697, 0.392, 6.377], [13.26, 5.764, 12.824], [11.738, 10.321, 0.119], [5.908, 7.987, 13.355], [3.351, 13.421, 14.806], [4.356, 10.877, 14.184], [0.794, 8.55, 13.308], [9.733, 6.615, 5.682]]}}, "run_times": ["melt and quench on a learned NEP in LAMMPS, and an anneal on PET-MAD-S 1.6, 6 runs (100 atoms): 1,373 to 1,535 s each on 4 vCPUs (AMD EPYC).", "r²SCAN+rVV10 relaxation in VASP, 6 runs (100 atoms): 944 to 3,338 s each on 16 vCPUs (AMD EPYC).", "r²SCAN response to a field in VASP (100 atoms): 6,424 s on 16 vCPUs (AMD EPYC).", "r²SCAN+rVV10 force constants in VASP (100 atoms): 749 s on 16 vCPUs (AMD EPYC).", "r²SCAN+rVV10 elastic constants in VASP, 6 runs (100 atoms): 882 to 2,083 s each on 16 vCPUs (AMD EPYC, Intel Xeon).", "HSE06 levels in VASP, 4 runs (100 atoms): 167 to 243 s each on 16 vCPUs (AMD EPYC, Intel Xeon).", "r²SCAN optical spectrum in VASP, 4 runs (100 atoms): 486 to 995 s each on 16 vCPUs (AMD EPYC, Intel Xeon).", "r²SCAN response to a field in VASP, with no result, 3 runs: 77 to 13,904 s each on 16 vCPUs (AMD EPYC, Intel Xeon)."]}